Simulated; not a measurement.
{"formula": "SrNiUSe3", "space_group": "Cmcm", "property": "orbital make-up of the electronic states", "method": {"name": "r²SCAN, with Löwdin's projections of the states", "program": "our DFT code", "known_error": "In our tests on 61 crystals, our DFT code and VASP agreed within 0.05 eV on a centre and 1 point on a share nine times in ten, but another choice of orbitals often changes a share by 10 to 60% of itself, and typically moves a centre by 0.1 eV, or by 0.3 for an early metal's d and 0.7 for a metal's p."}, "notes": ["Our DFT code projects the states on free atoms' orbitals, made orthogonal by Löwdin's method, and our own script averages over energy, so counts and shares are approximate.", "A shell's centre is the mean energy of the middle 80% of its filled states, over all its element's atoms, and its marks are the means around their 10% and 90% points. Its count includes its share of the bonds, so a formally empty shell has one too.", "Energies are from the valence-band top, and states are counted down to −12 eV, or −17 for U 6d and Se 4p. A shell may have gaps between its marks, so its centre is a mean and needn't be a level. Weight in a distant band can pull a mark far out, and the centre too.", "In reality the 5f states of U are much changed by spin–orbit coupling and by correlation, which are left out, so their figures are only a rough guide.", "The shares of the highest filled and the lowest empty state are means over any states that are degenerate with them. Those within 0.3 eV can differ, since a flatter band nearby can outweigh that state.", "The rest of the states lies in shells that aren't named, such as most elements' outer s, or in no orbital, as between the atoms. Most metals' empty p shells aren't projected on, so their neighbours' counts and shares take in part of that weight.", "The empty d shell of Sr is projected on for the shares, and not for the counts.", "The d shells of Sr and U are wide enough to take in part of the neighbours' states, so their weight in the filled states can be too high.", "These states are calculated without spin–orbit coupling, which would split Se 4p.", "The remaining notes are on the crystal's structure and ground state.", "A partly filled 5f shell has several states in r²SCAN, and a calculation can end in one that is up to 0.1 eV per atom above the lowest, with another gap and another ranking of the magnetic orders.", "The ground state's moments on uranium are the spins alone, without the orbital moments that spin–orbit coupling brings. The real moments on uranium, and their order, may be quite different, or they may vanish.", "r²SCAN puts the filled 5f levels of uranium too high and the empty ones too low, so the real gap may be much wider than r²SCAN's.", "r²SCAN can choose the wrong magnetic order, or give one to a crystal that really has none."], "caution": "The crystal's structure or ground state is in some doubt; see the notes after the results.", "values": {"filled_shells": {"Ni 3d": {"electrons_per_atom": 8.9, "centre_eV": -1.32, "lower_mark_eV": -3.5, "upper_mark_eV": -0.5}, "U 6d": {"electrons_per_atom": 2.5, "centre_eV": null, "lower_mark_eV": null, "upper_mark_eV": -1.0}, "U 5f": {"electrons_per_atom": 3.0, "centre_eV": -0.82, "lower_mark_eV": -3.0, "upper_mark_eV": -0.4}, "Se 4p": {"electrons_per_atom": 4.7, "centre_eV": -3.86, "lower_mark_eV": -5.2, "upper_mark_eV": -2.2}}, "shares_within_0.3_eV_of_the_valence_band_top_percent": {"Ni 3d": 49, "U 5f": 32, "Se 4p": 11, "U 6d": 3, "Sr 4d": 2, "the rest": 3}, "shares_within_0.3_eV_of_the_conduction_band_bottom_percent": {"U 5f": 61, "Ni 3d": 21, "Se 4p": 10, "U 6d": 4, "Sr 4d": 3, "the rest": 2}, "shares_of_the_highest_filled_state_percent": {"Ni 3d": 38, "U 5f": 38, "Se 4p": 18, "Sr 4d": 2, "the rest": 5}, "shares_of_the_lowest_empty_state_percent": {"U 5f": 57, "Ni 3d": 27, "Se 4p": 6, "U 6d": 6, "Sr 4d": 4, "the rest": 1}, "other_spins_edge_below_the_valence_band_top_eV": 0.31, "other_spins_edge_above_the_conduction_band_bottom_eV": 0.48, "top_and_bottom_have_opposite_spins": false}, "structure": {"cell": {"a": 4.052, "b": 13.565, "c": 10.585}, "sites": [["Sr", "4c", 0, 0.253, 0.25], ["Ni", "4c", 0, 0.5263, 0.25], ["U", "4a", 0, 0, 0], ["Se", "4c", 0, 0.9258, 0.25], ["Se", "8f", 0, 0.3605, 0.5745]], "relaxed_in": "r²SCAN", "starting_structure": "a calculated one from the Alexandria database"}, "ground_state": {"method": "r²SCAN", "program": "our DFT code", "energy_above_hull_meV_per_atom": 47, "magnetic_order": "ferrimagnetic", "kind_of_order_is_decided_in_this_method": false}, "notes_on_the_results": {"notes": ["Part of U 6d lies far down, among the s bands, which pull its lower mark down to −13.2 eV, and can pull its centre too, which comes out at −4.61 eV, so neither is given as a value.", "The remaining notes are on the crystal's structure and ground state.", "The magnetic order is undecided, since the lowest states are too close to rank with confidence.", "The gap depends on the order: in r²SCAN and on the same k-points, another state, with opposed spins and no net moment, has a gap that is 0.10 eV wider."]}, "run_times": {"this_property": ["Our DFT code, r²SCAN single point with density of states, 2 runs (12 atoms, 192 k-points, 1,176-point k-mesh for the density of states, spin-polarised): 3.9 to 4.3 min each on 16 vCPUs (Intel Xeon).", "Of these, the runs added for the analysis of the shells (methods run: r²SCAN) used 62 vCPU-minutes.", "Of these, the runs added for the analysis of the band edges (methods run: r²SCAN) used 69 vCPU-minutes.", "A calculation may also rest on runs that weren't added for it."]}}